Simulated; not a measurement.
{"material": "amorphous Si₀.₅Sr₀.₅O₁.₀₉N₀.₂₇ on GaN", "family": "amorphous insulators on GaN and silicon carbide", "design": {"channel": "GaN", "host": "Si", "guest": "Sr", "share": 0.5, "nitrogen": 0.2}, "what": "one cell of amorphous Si₀.₅Sr₀.₅O₁.₀₉N₀.₂₇", "formula": "Sr23N12O51Si23", "method": "Quenched from the melt with the learned potential PET-MAD, which also gave the vibrations, and relaxed with its cell in r²SCAN (our DFT code). The gap with vibrations is from one snapshot, so its difference from the gap at rest is noisy. A gap is at Γ. It passes over one filled level for every 20 anions, and up to as many empty ones that are spread over fewer than ten atoms. The optical permittivity is from r²SCAN in VASP.", "check_against_measurements": {"summary": "Barriers for holes were compared with 18 photoemission values from three groups, mostly of simple oxides on GaN. A change of insulator within one group's values was 0.63 eV off, against 1.03 eV for predicting no change, but among the metal oxides alone it was hardly better than predicting no change. Barriers for electrons failed the same check (1.6 eV off, no better than no change), and oxynitrides, the interface's own dipole and the other properties are unchecked.", "properties": {"barrier for holes": {"bar": "missed, with an error in a change of 0.63 eV, where 0.5 was allowed and predicting no change gives 1.03", "least_change_taken_as_resolved": "0.65 eV"}}, "failed": {"barrier for electrons": "an error in a change of 1.63 eV, against a bar of 0.50 and 1.60 for predicting no change"}}, "caveats": ["By our own rule, a cell is partly crystallised if its cations' strongest Bragg peak is over half a perfect crystal's. Glassy ones have 0.15 to 0.4 of it, and some lie between.", "The hybrid's gaps of these glasses can miss those of real films by about 2 eV either way. Silica's is 9.9 eV against a measured 8.9 (Afanas'ev and Stesmans, 2000), and MgO's barriers on GaN are 2.3 eV for holes and 0.1 for electrons, against a measured 1.2 and 2.8 (Supardan and colleagues, 2019)."], "caution": "Some of these results are doubtful; see the notes after them.", "quench_ps": 13.8, "partly_crystallised": false, "density_g_cm3": 3.676, "optical_permittivity_zz": 2.942, "gap_ev": {"r2scan": 3.285, "hse06": 4.153, "dielectric_dependent_pbe0": 5.639, "dielectric_dependent_pbe0_with_vibrations": 5.656}, "cations": {"Si": {"anions_around": 4.0, "median_bond_angstrom": 1.657}, "Sr": {"anions_around": 6.435, "median_bond_angstrom": 2.615}}, "largest_force_left_ev_angstrom": 0.047, "structure_from_learned_potential": {"lattice_angstrom": [[11.871, 0.0, 0.0], [0.0, 11.871, 0.0], [0.0, 0.0, 11.871]], "sites_fractional": [["Sr", 0.2308, 0.4619, 0.8436], ["O", 0.6152, 0.6957, 0.3349], ["N", 0.324, 0.9864, 0.5234], ["Sr", 0.6727, 0.6204, 0.6473], ["Si", 0.6383, 0.9499, 0.6819], ["Sr", 0.8429, 0.8917, 0.8837], ["O", 0.049, 0.2235, 0.4877], ["Si", 0.5215, 0.7509, 0.2408], ["Si", 0.8893, 0.6783, 0.101], ["O", 0.7365, 0.5166, 0.2341], ["Si", 0.1858, 0.6559, 0.6497], ["N", 0.3874, 0.7527, 0.2845], ["Sr", 0.1989, 0.0946, 0.3559], ["Si", 0.9826, 0.2768, 0.3789], ["Si", 0.209, 0.9234, 0.5727], ["Si", 0.4628, 0.5348, 0.9026], ["Sr", 0.9749, 0.6311, 0.8309], ["Sr", 0.4933, 0.1223, 0.5106], ["Si", 0.7816, 0.3387, 0.7984], ["O", 0.416, 0.662, 0.9092], ["O", 0.8718, 0.2988, 0.7049], ["O", 0.0667, 0.61, 0.6049], ["O", 0.7234, 0.169, 0.0945], ["Sr", 0.4347, 0.8096, 0.4914], ["O", 0.4412, 0.1967, 0.7527], ["O", 0.8888, 0.9588, 0.4305], ["Si", 0.0995, 0.9202, 0.8127], ["O", 0.6362, 0.274, 0.4964], ["O", 0.2743, 0.5454, 0.6267], ["N", 0.4619, 0.4388, 0.5541], ["N", 0.9608, 0.556, 0.1649], ["O", 0.3962, 0.843, 0.068], ["O", 0.651, 0.3008, 0.7642], ["O", 0.3167, 0.2766, 0.475], ["Sr", 0.1737, 0.6779, 0.3245], ["O", 0.0099, 0.8187, 0.781], ["Sr", 0.357, 0.8271, 0.7791], ["N", 0.8085, 0.5659, 0.0222], ["O", 0.686, 0.4903, 0.4897], ["Si", 0.687, 0.6483, 0.2154], ["O", 0.7792, 0.4823, 0.8034], ["Sr", 0.8674, 0.5823, 0.4063], ["N", 0.5019, 0.3869, 0.3512], ["Sr", 0.4004, 0.5143, 0.1997], ["Sr", 0.0088, 0.209, 0.8509], ["Sr", 0.7251, 0.8507, 0.4092], ["N", 0.7994, 0.7327, 0.1969], ["Sr", 0.8121, 0.1739, 0.5604], ["O", 0.8251, 0.3498, 0.1416], ["Si", 0.3827, 0.393, 0.4345], ["O", 0.6287, 0.0936, 0.6956], ["O", 0.5561, 0.8883, 0.7715], ["Si", 0.0747, 0.2374, 0.1329], ["O", 0.1942, 0.5605, 0.1574], ["O", 0.5699, 0.886, 0.235], ["Sr", 0.5712, 0.797, 0.9725], ["N", 0.5669, 0.6624, 0.1377], ["O", 0.0019, 0.7699, 0.3837], ["O", 0.0164, 0.0115, 0.8756], ["O", 0.0902, 0.5436, 0.9662], ["N", 0.1714, 0.9699, 0.7005], ["O", 0.5956, 0.9314, 0.5512], ["Si", 0.0841, 0.5059, 0.0981], ["O", 0.5987, 0.5299, 0.9188], ["O", 0.1991, 0.2711, 0.8169], ["O", 0.4647, 0.663, 0.6343], ["O", 0.5786, 0.1548, 0.9155], ["O", 0.3947, 0.4465, 0.9829], ["Si", 0.5845, 0.4023, 0.4776], ["Si", 0.5062, 0.0106, 0.2273], ["Si", 0.5729, 0.1887, 0.7801], ["Sr", 0.2601, 0.1664, 0.6556], ["N", 0.8221, 0.2873, 0.9202], ["O", 0.858, 0.2208, 0.3608], ["Si", 0.0098, 0.9079, 0.3762], ["Sr", 0.0984, 0.9744, 0.0717], ["O", 0.1028, 0.9322, 0.4838], ["Si", 0.3351, 0.8515, 0.1887], ["O", 0.979, 0.4123, 0.3946], ["Si", 0.729, 0.5679, 0.9042], ["O", 0.2338, 0.7713, 0.5827], ["O", 0.3698, 0.9827, 0.2399], ["O", 0.1878, 0.1702, 0.095], ["Si", 0.4145, 0.5374, 0.6433], ["Sr", 0.3441, 0.2143, 0.952], ["O", 0.0685, 0.2459, 0.2717], ["Si", 0.6344, 0.0878, 0.0218], ["O", 0.1955, 0.6683, 0.7839], ["N", 0.9573, 0.1744, 0.0791], ["Sr", 0.9378, 0.8284, 0.5945], ["O", 0.0861, 0.3689, 0.0907], ["O", 0.2038, 0.8254, 0.1764], ["O", 0.7725, 0.93, 0.6941], ["O", 0.289, 0.4824, 0.3869], ["Sr", 0.6674, 0.276, 0.2826], ["O", 0.5634, 0.0896, 0.3196], ["O", 0.7429, 0.6917, 0.8497], ["O", 0.1947, 0.8841, 0.9063], ["Si", 0.8351, 0.4841, 0.1376], ["Sr", 0.1368, 0.4141, 0.5175], ["Si", 0.8381, 0.2447, 0.0484], ["O", 0.7923, 0.7143, 0.5349], ["O", 0.6932, 0.9717, 0.9951], ["O", 0.5231, 0.072, 0.1038], ["Sr", 0.226, 0.7103, 0.0008], ["O", 0.9587, 0.7576, 0.0177], ["N", 0.0441, 0.9839, 0.2661], ["O", 0.432, 0.4896, 0.7732], ["Sr", 0.861, 0.0537, 0.2384]]}, "structure_after_r2scan": {"lattice_angstrom": [[11.841, -0.386, -0.228], [-0.386, 11.354, 0.13], [-0.228, 0.13, 12.265]], "sites_fractional": [["Sr", 0.2338, 0.4665, 0.8417], ["O", 0.6592, 0.7304, 0.3208], ["N", 0.3148, 0.9922, 0.5176], ["Sr", 0.6694, 0.6001, 0.6858], ["Si", 0.6276, 0.9666, 0.6823], ["Sr", 0.8455, 0.9037, 0.8886], ["O", 0.0402, 0.1985, 0.4909], ["Si", 0.5479, 0.7633, 0.2358], ["Si", 0.9142, 0.6892, 0.0911], ["O", 0.7685, 0.5371, 0.2464], ["Si", 0.1856, 0.6437, 0.6401], ["N", 0.4112, 0.7436, 0.2718], ["Sr", 0.188, 0.0868, 0.3484], ["Si", 0.9615, 0.2475, 0.3886], ["Si", 0.2018, 0.9167, 0.5658], ["Si", 0.4682, 0.5214, 0.8929], ["Sr", 0.9653, 0.6237, 0.7792], ["Sr", 0.4835, 0.14, 0.4977], ["Si", 0.7842, 0.3478, 0.8213], ["O", 0.4072, 0.6438, 0.9015], ["O", 0.876, 0.3237, 0.7312], ["O", 0.0692, 0.5782, 0.5971], ["O", 0.7066, 0.1736, 0.1044], ["Sr", 0.4168, 0.8156, 0.4742], ["O", 0.435, 0.2028, 0.7507], ["O", 0.8763, 0.8782, 0.4223], ["Si", 0.1057, 0.9338, 0.811], ["O", 0.6449, 0.3118, 0.493], ["O", 0.2774, 0.5373, 0.6284], ["N", 0.4587, 0.4493, 0.5435], ["N", 0.9878, 0.5608, 0.1546], ["O", 0.3967, 0.8302, 0.0589], ["O", 0.6529, 0.3185, 0.7697], ["O", 0.3132, 0.2764, 0.4607], ["Sr", 0.1668, 0.6421, 0.2859], ["O", 0.0079, 0.8258, 0.7913], ["Sr", 0.3549, 0.8358, 0.764], ["N", 0.8159, 0.5705, 0.0368], ["O", 0.6722, 0.5459, 0.4933], ["Si", 0.72, 0.6721, 0.2093], ["O", 0.7848, 0.4958, 0.8283], ["Sr", 0.8873, 0.5816, 0.4613], ["N", 0.501, 0.4089, 0.3472], ["Sr", 0.4139, 0.5208, 0.1781], ["Sr", 0.0144, 0.2348, 0.8846], ["Sr", 0.7114, 0.7975, 0.4969], ["N", 0.8304, 0.7613, 0.17], ["Sr", 0.7984, 0.2147, 0.5782], ["O", 0.8324, 0.3501, 0.1551], ["Si", 0.3802, 0.4028, 0.423], ["O", 0.6211, 0.1142, 0.6913], ["O", 0.5535, 0.9002, 0.7748], ["Si", 0.056, 0.2229, 0.1512], ["O", 0.211, 0.5431, 0.1139], ["O", 0.5803, 0.9105, 0.2237], ["Sr", 0.5665, 0.794, 0.9672], ["N", 0.5912, 0.6713, 0.14], ["O", 0.0214, 0.7207, 0.3774], ["O", 0.0284, 0.0316, 0.8635], ["O", 0.0729, 0.5232, 0.942], ["N", 0.1628, 0.964, 0.6872], ["O", 0.5795, 0.9399, 0.5572], ["Si", 0.085, 0.4943, 0.0724], ["O", 0.6019, 0.532, 0.9275], ["O", 0.2023, 0.2665, 0.8179], ["O", 0.4706, 0.6761, 0.6273], ["O", 0.5736, 0.1576, 0.9093], ["O", 0.4036, 0.4169, 0.9627], ["Si", 0.5815, 0.4359, 0.4689], ["Si", 0.5, 0.0245, 0.2165], ["Si", 0.5668, 0.2, 0.7798], ["Sr", 0.2495, 0.1709, 0.6529], ["N", 0.8153, 0.2842, 0.938], ["O", 0.8389, 0.1767, 0.3718], ["Si", 0.0043, 0.8618, 0.3733], ["Sr", 0.0916, 0.9599, 0.0844], ["O", 0.0907, 0.9109, 0.4821], ["Si", 0.3447, 0.8356, 0.1775], ["O", 0.9444, 0.3851, 0.4184], ["Si", 0.735, 0.5787, 0.9247], ["O", 0.2345, 0.7656, 0.5765], ["O", 0.368, 0.9734, 0.2279], ["O", 0.1716, 0.1589, 0.1348], ["Si", 0.4183, 0.5417, 0.6368], ["Sr", 0.3487, 0.2005, 0.943], ["O", 0.0464, 0.2492, 0.2829], ["Si", 0.6247, 0.0923, 0.0192], ["O", 0.19, 0.669, 0.7683], ["N", 0.9376, 0.152, 0.0952], ["Sr", 0.941, 0.8968, 0.6163], ["O", 0.0693, 0.3511, 0.0839], ["O", 0.2109, 0.8057, 0.166], ["O", 0.7635, 0.9525, 0.6888], ["O", 0.2828, 0.4878, 0.3758], ["Sr", 0.6753, 0.2873, 0.2901], ["O", 0.5401, 0.1158, 0.3082], ["O", 0.7399, 0.7084, 0.8703], ["O", 0.2112, 0.9113, 0.897], ["Si", 0.8524, 0.4914, 0.1507], ["Sr", 0.1368, 0.4018, 0.4992], ["Si", 0.8304, 0.2388, 0.0647], ["O", 0.8371, 0.6955, 0.6219], ["O", 0.687, 0.9776, 0.9942], ["O", 0.5082, 0.0788, 0.0904], ["Sr", 0.2122, 0.7186, 0.9798], ["O", 0.992, 0.768, 0.0115], ["N", 0.0321, 0.9541, 0.2706], ["O", 0.4541, 0.4898, 0.7605], ["Sr", 0.832, 0.9883, 0.2384]]}, "notes_on_the_results": {"known_limit": "Against 12 measured cases on GaN and SiC, ten of this method's conduction edges were within about 0.8 eV, as often high as low. MgO's was about 3 eV too low, and that of an oxide of Al and Ti 1.5 eV too high. So a change in the barrier for electrons between insulators was no better than predicting none. "}, "run_times": ["r²SCAN and HSE06 on the channel's crystal in our DFT code (4 atoms): 11 s on 16 vCPUs (Intel Xeon).", "melt, quench and vibrations of the glass with PET-MAD, 6 runs (109 atoms): 3,058 to 3,167 s each on 4 vCPUs (AMD EPYC).", "r²SCAN relaxation of the glass in our DFT code, 6 runs (109 atoms): 121 to 418 s each on 16 vCPUs (AMD EPYC, Intel Xeon).", "levels of the glass in our DFT code, once with HSE06 and twice with dielectric-dependent PBE0, 6 runs (109 atoms): 290 to 366 s each on 16 vCPUs (Intel Xeon).", "melt and quench of the insulator on the channel with PET-MAD, 10 runs (294 atoms): 834 to 1,782 s each on 16 vCPUs (AMD EPYC, Intel Xeon).", "r²SCAN relaxation of the stack in our DFT code, 10 runs (384 atoms): 383 to 1,456 s each on 16 vCPUs (Intel Xeon)."]}